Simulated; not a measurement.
{"formula": "FeO(OH)", "space_group": "Pnma", "property": "magnetocrystalline anisotropy and orbital moments", "method": {"name": "r²SCAN with spin–orbit coupling, in the projected form, by second variation, without the spins' canting", "program": "dft", "known_error": "On insulators with first-row d³ or high-spin d⁵ ions in our tests, it missed the measured anisotropy by up to 0.35 meV per magnetic atom. On eight of those in the DFT code, second variation missed by up to 0.13 meV, which was half of that crystal's measured value, and gave the wrong sign for one with a tiny anisotropy. r²SCAN has no unique form for spins that can tilt. On 60 random magnets with small cells, in the DFT code but with older PAW data and coarser k-meshes, the spin–orbit part in its multicollinear form, which we trust less, differed from the projected form's by a median of 21%, and had the other sign for 6."}, "notes": ["The anisotropy is for 0 K, and includes the dipolar energy. We haven't tested the orbital moments against measurements.", "An element's sites are numbered as they come in the structure.", "The remaining notes are on the crystal's structure and ground state.", "In our tests on oxides, the gap in r²SCAN with a U missed measured ones by 0.5 eV on average, and was about as often too wide as too narrow.", "r²SCAN+U can choose the wrong magnetic order, or give one to a crystal that really has none."], "caution": "Some of these results are doubtful; see the notes after them.", "structure": {"cell": {"a": 9.986, "b": 3.027, "c": 4.615}, "sites": [["Fe", "4c", 0.1464, 0.25, 0.0522], ["O", "4c", 0.3013, 0.25, 0.8001], ["O", "4c", 0.4458, 0.25, 0.3038], ["H", "4c", 0.414, 0.25, 0.1021]], "relaxed_in": "r²SCAN+U (U = 2.5 eV on Fe)", "starting_structure": "a measured one from the Crystallography Open Database"}, "values": {"anisotropy_constant_MJ_per_m3": 0.16, "anisotropy_energy_meV_per_magnetic_atom": 0.036, "easy_axis": "b", "hard_axis": "a", "direction_is_clear_of_the_known_error": false, "orbital_moments_μB": {"spins along b": {"Fe": 0.015}, "spins along c": {"Fe": 0.016}}}, "measured": ["The measured direction of the moments is along the 3.0 Å axis, at 65 K, by neutron diffraction, on a powder (Nambu et al., arXiv:2603.26634, 2026).", "A measured direction is that of the real order, which may not be the calculated one, and can change with temperature.", "Measured: magnetic anisotropy constant 0.06 MJ/m³ (α (goethite))."], "ground_state": {"method": "r²SCAN+U", "program": "dft", "energy_above_hull_meV_per_atom": 0, "magnetic_order": "antiferromagnetic"}, "notes_on_the_results": {"notes": ["In the calculated order, spins are parallel out to 3.03 Å, and opposed in all of the Fe–Fe pairs at 3.33 Å and in all at 3.45 Å. The real crystal's pattern can be another.", "Spin–orbit coupling is added to the collinear state by second variation. In r²SCAN the spin moments within atomic spheres are Fe ±3.80, O1 ±0.10, O2 ±0.04 μB. This calculation leaves out the U, so its moments and gap differ from the ground state's. Without spin–orbit coupling, and on a rough k-mesh, the gap is about 1.4 eV.", "The easiest direction comes out as b. Spins along c cost 0.0356 meV per magnetic atom more, and along a, the hardest, 0.1493. The barrier between the first two is K = 0.164 MJ/m³. K is less than semilocal functionals usually miss by in an insulator, so which direction is easier isn't settled.", "In meV per magnetic atom, the energy along c less that along b is made of −0.053 from spin–orbit coupling in second variation and +0.088 from the dipolar fields between the atoms (without a sample's shape). Half the change in each element's spin–orbit energy is Fe −0.039, O −0.012, H +0.000. That splits what two elements cause together equally between them, and would add up to the first part if second order were exact.", "Orbital moments are means over a site's atoms, projected on orthogonalised (Löwdin) atomic orbitals, in second variation, and positive where parallel to the atom's spin.", "The dipolar part is summed over the spin density of the run without spin–orbit coupling. It leaves out each atom's field on itself, taking an atom to be all the points that lie nearest to it. With touching spheres as the atoms, it would be +0.083 meV per magnetic atom, in place of +0.088.", "In its projected form, r²SCAN sees the spin density only along the direction that is being tested, so a tilt of the spins away from that direction has no exchange field. Symmetry lets the spins cant when they lie along some of these directions. The projected form leaves out the energy of that canting, which can exceed the whole anisotropy, and reverse its sign. Second variation in the multicollinear form, which includes canting but can also give an ion a false anisotropy, above all one of spin ½, would make the whole energy along c less that along b +0.0164 meV per magnetic atom, in place of +0.0356.", "The finest k-mesh has 512 points, with a smearing of 0.05 eV. The directions are compared by their free energies at that smearing. The PAW data and the cutoff, of 594 eV, are the defaults of the DFT code."]}, "run_times": {"this_property": ["r²SCAN single point (16 atoms, 64 k-points, spin-polarised): 15 s on 4 vCPUs (Intel Xeon).", "NumPy and SciPy, dipolar sum over the spin density: 10 s on 4 vCPUs (Intel Xeon).", "r²SCAN single point with force-theorem magnetic anisotropy, continued from the converged state, 3 runs (16 atoms, 64 k-points, spin-polarised): from 42 s to 2.5 min (512-point k-mesh for the non-self-consistent bands) on 4 vCPUs (Intel Xeon), summing to 5.2 min.", "Together these used 23 vCPU-minutes."]}}